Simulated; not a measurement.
{"formula": "Cs4AuIBr2", "space_group": "P2/m", "property": "spin–orbit splittings at the band edges", "method": {"name": "r²SCAN with spin–orbit coupling", "program": "dft", "known_error": "In our tests on 11 semiconductors with no atom heavier than tellurium, r²SCAN's split-off energies were typically 5% under the measured ones (in Carrier and Wei, arXiv:cond-mat/0403409), while its gaps are usually too narrow, and its spin splittings have had only one test against measurement (Sakano et al., arXiv:1205.3005)."}, "notes": ["The bands, and so the gap, were made self-consistent with spin–orbit coupling, with no atom moved.", "The crystal has an inversion, which with time reversal keeps every level twofold, so no band's spins are split.", "Coordinates of k are in the reciprocal axes of the conventional cell.", "The remaining notes are on the crystal's structure and ground state.", "In our tests on compounds of Rh, Ir, Pd, Pt or Au with oxygen or a halogen, the gap in r²SCAN+rVV10 was typically 30 to 50% narrower than HSE06's, which may itself be too wide."], "values": {"r²SCAN_gap_without_the_coupling_eV": 3.7, "r²SCAN_gap_with_the_coupling_eV": 3.65, "valence_top_at": "zone-boundary point k = (0, 0.5, 0.5)", "conduction_bottom_at": "zone-boundary point k = (0, 0, 0.5)", "valence_spin_splitting_meV": 0, "valence_spin_splitting_coefficient_α_eV_Å": 0, "conduction_spin_splitting_meV": 0, "conduction_spin_splitting_coefficient_α_eV_Å": 0}, "structure": {"cell": {"a": 8.965, "b": 5.175, "c": 8.995, "beta": 109.39}, "sites": [["Cs", "2m", 0.2376, 0, 0.738], ["Cs", "2n", 0.2443, 0.5, 0.2561], ["Au", "1a", 0, 0, 0], ["I", "1e", 0.5, 0.5, 0], ["Br", "1f", 0, 0.5, 0.5], ["Br", "1g", 0.5, 0, 0.5]], "relaxed_in": "r²SCAN+rVV10", "starting_structure": "a calculated one from the Alexandria database"}, "ground_state": {"method": "r²SCAN+rVV10", "program": "dft", "energy_above_hull_meV_per_atom": 66, "magnetic_order": "none"}, "notes_on_the_results": {"notes": ["Without the coupling, neither edge is a threefold level that lies clear of the other bands, so no split-off energy is given."]}, "run_times": {"this_property": ["r²SCAN single point, 2 runs (8 atoms): 5 s (32 k-points) and 11 s (120 k-points) on 4 vCPUs (AMD EPYC).", "r²SCAN single point with band energies, 2 runs (8 atoms, 32 k-points): 12 s (bands at 21 k-points) and 15 s (bands at 47 k-points) on 4 vCPUs (AMD EPYC).", "r²SCAN+SOC single point with band energies (8 atoms, 32 k-points, with a search for the band edges over many further k-points): 9 s on 16 vCPUs (AMD EPYC).", "Together these used 5.3 vCPU-minutes."]}}